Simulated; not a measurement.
{"formula": "Rb2Na3IO6", "space_group": "C2/m", "property": "electric field gradients and quadrupole couplings", "method": {"name": "r²SCAN", "program": "dft", "known_error": "In our tests on 74 crystals, 83 quadrupole couplings of various elements lay typically 10% from the measured ones, and within 25% four times in five, though small ones can be far off."}, "notes": ["The gradients are for atoms at rest. Vzz is the tensor's principal value of largest size. A coupling is the size of eQVzz/h, for the isotope's tabulated quadrupole moment Q (Stone, IAEA, INDC(NDS)-0833, 2021). A site's number counts its element's sites in the structure's order.", "Spin–orbit coupling is left out, which can move the gradients at and beside I. In our tests it moved some heavy elements' by next to nothing, and Bi's in Bi₂Se₃ by over half.", "The remaining notes are on the crystal's structure and ground state.", "The gap in r²SCAN is typically 20 to 30% too narrow, by our tests."], "caution": "Some of these results are doubtful; see the notes after them.", "structure": {"cell": {"a": 5.898, "b": 10.396, "c": 6.608, "beta": 116.86}, "sites": [["Rb", "4g", 0, 0.3219, 0], ["Na", "2a", 0, 0, 0], ["Na", "4h", 0, 0.1654, 0.5], ["I", "2d", 0, 0.5, 0.5], ["O", "4i", 0.3087, 0, 0.664], ["O", "8j", 0.2209, 0.3701, 0.6966]], "relaxed_in": "r²SCAN", "starting_structure": "a calculated one, made by putting other elements into a structure from the Materials Project or the Crystallography Open Database and relaxing it with the learned potential PET-OMat"}, "values": {"sites": {"Rb": {"Vzz_1e21_V_per_m2": 10.6, "asymmetry": 0.82, "isotope": "87Rb", "quadrupole_coupling_size_MHz": 34.2, "highest_NQR_line_MHz": 18.9}, "Na1": {"Vzz_1e21_V_per_m2": 3.18, "asymmetry": 0.99, "isotope": "23Na", "quadrupole_coupling_size_MHz": 8.01, "highest_NQR_line_MHz": 4.61}, "Na2": {"Vzz_1e21_V_per_m2": 1.63, "asymmetry": 0.43, "isotope": "23Na", "quadrupole_coupling_size_MHz": 4.1, "highest_NQR_line_MHz": 2.11}, "I": {"Vzz_1e21_V_per_m2": -3.57, "asymmetry": 0.19, "Vzz_axis": "towards a neighbouring O", "isotope": "127I", "quadrupole_coupling_size_MHz": 59.4, "highest_NQR_line_MHz": 17.7}, "O1": {"Vzz_1e21_V_per_m2": 15.6, "asymmetry": 0.04, "isotope": "17O", "quadrupole_coupling_size_MHz": 9.64, "highest_NQR_line_MHz": 2.89}, "O2": {"Vzz_1e21_V_per_m2": 14.2, "asymmetry": 0.08, "isotope": "17O", "quadrupole_coupling_size_MHz": 8.78, "highest_NQR_line_MHz": 2.63}}}, "ground_state": {"method": "r²SCAN", "program": "dft", "energy_above_hull_meV_per_atom": 22, "magnetic_order": "none"}, "notes_on_the_results": {"notes": ["By Löwdin's projections, I's p orbital along the axis of Vzz holds 0.84 electrons, and the two across it 0.85 each on average. These counts move charge from anions to cations, so they compare only between sites with like neighbours, and to about 0.03 electron. In our tests an imbalance of under 0.2 electron followed the gradient poorly.", "Where the asymmetry is near 1, Vzz's sign and axis say little."]}, "run_times": {"this_property": ["r²SCAN single point with electric field gradients (12 atoms, 240 k-points): 21 s on 4 vCPUs (Intel Xeon).", "r²SCAN single point (12 atoms, 240 k-points): 25 s on 4 vCPUs (Intel Xeon).", "Together these used 3.1 vCPU-minutes."]}}